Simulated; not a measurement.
{"material": "Fe₃Sn₂ with Co on 4 of 12 Fe sites and Al on 2 of 8 Sn sites", "family": "alloyed compounds of solder joints and wire bonds", "design": {"compound": "Fe3Sn2", "pad_additive": "Co", "pad_percent": 30, "solder_additive": "Al", "solder_percent": 20}, "formula": "Fe4Co2Sn3Al", "started_from": "a structure of the plain compound from a list of calculated crystals, which a learned potential may have relaxed", "space_group_of_that_start": "R-3m", "method": "r²SCAN, at 0 K, with the cell and atoms relaxed and without spin–orbit coupling", "check_against_measurements": {"summary": "For plain compounds the change of volume passed its check against diffraction, where differences between two missed by 1.6 percentage points (root mean square, 106 crystals), or 2.1 for those of Fe and Co (19). So did an additive's effect on it in alloys without Fe or Co, missing by 0.8 in 10 series. The heat was compared with calorimetry on 52 crystals, and on 11 additions, whose effects it missed by 3.7 kJ for each mole of atoms, against a bar of 2.5, and the energy above rivals is unchecked.", "properties": {"change of volume": {"bar": "missed, with an error in an additive's effect of 1.01 percentage points in alloys with Fe or Co, the only ones that missed, against a bar of 1 and 1.7 for predicting no change", "least_change_taken_as_resolved": "2.2 percentage points"}, "heat of reaction": {"bar": "missed, with an error in a change of 11 kJ for each mole of atoms, against a bar of 8 and 27 for predicting no change", "least_change_taken_as_resolved": "11.1 kJ/mol of atoms"}}}, "warnings": "The compound is in the lowest of the ordered structures that were tried, which isn't always the one that is known, and it may form only when hot or under pressure. Most measured compounds of Cu, Ni, Fe and Co give out more heat than is calculated, so a positive heat needn't mean that one doesn't form. The rivals are the elements and a list of binary compounds, calculated in the same way, with no solid solutions or ternary compounds. Phonons aren't tested.", "volume_change_on_forming_from_the_solid_elements_percent": -6.43, "heat_of_formation_kJ_per_mole_of_atoms": -4.37, "energy_above_its_rivals_kJ_per_mole_of_atoms": 10.59, "rivals_lowest_mixture_by_shares_of_the_atoms": {"Fe": 0.3, "Sn": 0.3, "CoAl": 0.2, "CoFe": 0.2}, "largest_move_of_an_atom_on_relaxing_angstrom": 0.21, "largest_strain_of_the_cells_shape_percent": 1.7, "passes_the_test_of_stability": false, "test_of_stability": "On relaxing, no atom moves by over 0.6 Å and the cell's shape strains by at most 12%. The crystal also lies at most 5 kJ for each mole of atoms above its rivals, or, if the compound without additives already lies above its own rivals, at most 5 kJ more than that.", "volume_cubic_angstrom_per_atom": 15.618, "density_g_per_cm3": 7.701, "structure_before_relaxing": {"cell_angstrom": [[5.1063, 0.0, 0.0], [-2.5532, 6.5589, 0.0], [0.0, -1.9877, 8.6182]], "symbols": ["Co", "Fe", "Fe", "Fe", "Co", "Fe", "Al", "Sn", "Sn", "Sn", "Co", "Fe", "Fe", "Fe", "Co", "Fe", "Sn", "Al", "Sn", "Sn"], "fractional_positions": [[0.56887, 0.65916, 0.69676], [0.32958, 0.65916, 0.93605], [0.09029, 0.65916, 0.69676], [0.40971, 0.34084, 0.80324], [0.93113, 0.34084, 0.80324], [0.17042, 0.34084, 0.56395], [0.84303, 0.68606, 0.94768], [0.65697, 0.31394, 0.55232], [0.50456, 0.00911, 0.83485], [0.99544, 0.99089, 0.66515], [0.06887, 0.65916, 0.19676], [0.82958, 0.65916, 0.43605], [0.59029, 0.65916, 0.19676], [0.90971, 0.34084, 0.30324], [0.43113, 0.34084, 0.30324], [0.67042, 0.34084, 0.06395], [0.34303, 0.68606, 0.44768], [0.15697, 0.31394, 0.05232], [0.00456, 0.00911, 0.33485], [0.49544, 0.99089, 0.16515]]}, "structure_after_relaxing": {"cell_angstrom": [[5.2377, 0.0525, -0.0225], [-2.5514, 6.7837, 0.0075], [-0.0584, -2.0688, 8.7596]], "symbols": ["Co", "Fe", "Fe", "Fe", "Co", "Fe", "Al", "Sn", "Sn", "Sn", "Co", "Fe", "Fe", "Fe", "Co", "Fe", "Sn", "Al", "Sn", "Sn"], "fractional_positions": [[0.5865, 0.66916, 0.7019], [0.33064, 0.65127, 0.9379], [0.0854, 0.65262, 0.69787], [0.40602, 0.3471, 0.81492], [0.9185, 0.32941, 0.81088], [0.16268, 0.34447, 0.56764], [0.83798, 0.6559, 0.93887], [0.64859, 0.31899, 0.55589], [0.50363, 0.00494, 0.83825], [0.99615, 0.99182, 0.67074], [0.0815, 0.67059, 0.18912], [0.83732, 0.65553, 0.43236], [0.59398, 0.6529, 0.18508], [0.9146, 0.34738, 0.30213], [0.4135, 0.33084, 0.2981], [0.66936, 0.34873, 0.0621], [0.35141, 0.68101, 0.44411], [0.16202, 0.3441, 0.06113], [0.00385, 0.00818, 0.32926], [0.49637, 0.99506, 0.16175]]}, "additives_sites": "One ordered arrangement, the lowest that the learned potential PET-MAD found on relaxing candidates. It also gave the starting volume.", "moments_from_a_parallel_start_bohr_magnetons": [1.53, 2.69, 2.7, 2.67, 1.55, 2.67, -0.15, -0.09, -0.06, -0.06, 1.55, 2.67, 2.67, 2.7, 1.53, 2.69, -0.09, -0.15, -0.06, -0.06], "run_times": ["search of arrangements with the learned potential PET-MAD (20 atoms): 51 s on 16 vCPUs (Intel Xeon).", "r²SCAN relaxation of the cell, 2 runs (20 atoms): 1,722 to 2,902 s each on 16 vCPUs (Intel Xeon).", "r²SCAN relaxation of the cell, 2 runs (20 atoms): 770 to 1,029 s each on 60 vCPUs (Intel Xeon)."]}